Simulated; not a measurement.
{"material": "amorphous Ta₆₀Ba₄₀ oxide", "family": "optical oxide films and glasses", "design": {"base": "Ta", "second": "Ba", "second_percent": 40, "third": null, "third_percent": 0, "fourth": null, "fourth_percent": 0}, "nominal_atomic_percent": {"Ba": 13.79, "O": 65.52, "Ta": 20.69}, "method": "The learned potential PET-MAD-S 1.6 cooled 6 melts of about 97 atoms (starting temperature 4300 to 4500 K) at 94 to 99 K/ps, with its pressure corrected to DFT's, to 45% of their starting temperature, and then to 300 K in a few ps. r²SCAN+rVV10 then relaxed each glass's atoms and volume at 0 K. Springs kept the hot anions from pairing. So fast a quench leaves more disorder than a real glass has, and the composition may really crystallise or unmix. VASP then calculated the cells in r²SCAN+rVV10 at one k-point, without spin. A cell counts as relaxed if no force is over 0.15 eV/Å. A learned potential proposes how the ions follow a strain or a field, and directions in which it slides are pinned. That can leave one cell's modulus a fifth too high. The moduli are Voigt's averages, an upper bound. Neighbours are counted within 1.32 times the cation's usual distance to its three nearest anions, and their means are over the cations. The mean bond length averages each kind of bond's median. The formation energy is from the elements' crystals and molecules, whose runs had their own cutoff and k-meshes, with no correction. The electrons' responses are plain r²SCAN's. The spectrum is of independent electrons on a finer mesh, with the empty bands raised by HSE06's shift. Tauc's line is fitted where α is 30,000 to 200,000 per cm, and no gap is given where it ends well below the cells' lowest transitions. The index is at 633 nm, from ε∞ in a finite field, with that spectrum's dispersion.", "check_against_measurements": {"summary": "Against measurements on dense films and bulk glasses of oxides and oxynitrides, this method's mean error, and its root-mean-square error in a change, were: density 1% low and 5% (45 cases); Young's modulus 18% low and 21% (29 cases); index 1% high and 3% (34 cases); dielectric constant κ 3% low and 37% (76 cases); Tauc gap 13% low and 23% (31 cases, and 1 with no value). Over amorphous materials of all sorts, they were 1% high and 2% for 50 bond lengths, and 1% high and 13% for 53 coordination numbers. No formation energy or thermal conductivity was compared.", "properties": {"density": {"bar": "met", "least_change_taken_as_resolved": "12%"}, "Young's modulus": {"bar": "missed, with an error in a change of 21% (23% among films), against a bar of 11% and 64% for predicting no change", "least_change_taken_as_resolved": "26%"}, "refractive index": {"bar": "missed, with an error in a change of 4.1% among films, against a bar of 3.5% and 19% for predicting no change", "least_change_taken_as_resolved": "7%"}, "dielectric constant κ": {"bar": "missed, with an error in a change of 37% (45% among films), against a bar of 15% and 90% for predicting no change", "least_change_taken_as_resolved": "57%"}, "Tauc gap": {"bar": "missed, with an error in a change of 23%, against a bar of 9% and 39% for predicting no change", "least_change_taken_as_resolved": "26%"}, "mean bond length": {"bar": "missed, with an error in a change of 2.7% among films, against a bar of 2% and 22% for predicting no change", "least_change_taken_as_resolved": "4%"}, "mean coordination number": {"bar": "missed, with an error in a change of 13% (15% among films), against a bar of 10% and 69% for predicting no change", "least_change_taken_as_resolved": "17%"}}}, "density_g_per_cm3": {"mean": 6.715, "standard_error": 0.079, "cells": 6}, "youngs_modulus_gpa": {"mean": 58.169, "standard_error": 2.943, "cells": 6}, "refractive_index": {"mean": 1.919, "standard_error": 0.013, "cells": 4}, "static_dielectric_constant": {"mean": 14.008, "standard_error": 0.736, "cells": 4}, "tauc_gap_ev": {"mean": 5.086, "standard_error": 0.025, "cells": 4}, "mean_coordination": {"mean": 6.395, "standard_error": 0.075, "cells": 6}, "mean_bond_length_angstrom": {"mean": 2.36, "standard_error": 0.01, "cells": 6}, "formation_energy_ev_per_atom": {"mean": -3.201, "standard_error": 0.008, "cells": 6}, "reuss_lower_bound_on_youngs_modulus_gpa": 51.119, "neighbours": {"Ba": {"O": {"number": 7.775, "median_distance_angstrom": 2.777}}, "O": {"Ba": {"number": 1.637, "median_distance_angstrom": 2.777}, "Ta": {"number": 1.729, "median_distance_angstrom": 1.965}}, "Ta": {"O": {"number": 5.475, "median_distance_angstrom": 1.965}}}, "spectrum": {"note": "Near and below the gap it includes the defect states that so fast a quench leaves.", "photon_energy_ev": [4.1, 4.6, 5.1, 5.6, 6.1, 6.6, 7.1, 7.6, 8.1], "epsilon_2": [0.0, 0.004, 0.037, 0.459, 1.56, 2.767, 3.702, 4.203, 4.218]}, "notes_on_the_results": {"remarks": ["HSE06's highest filled and lowest empty levels at Γ, which may be a defect's, lie 4.67, 4.60, 5.03, 4.88 eV apart in the cells. It puts the six levels on each side of the gap 1.06 eV further apart, on average, than r²SCAN does.", "Tauc's line is fitted to the cells' mean r²SCAN spectrum of independent electrons, raised by that much, where α is 30,000 to 200,000 cm⁻¹. α first reaches 10,000 cm⁻¹ at 5.25 eV and 100,000 cm⁻¹ at 5.80 eV.", "The cells' own indices are 1.902, 1.911, 1.957, 1.908, and those cells' mean density is 6.789 g/cm³."]}, "run_times": ["melt and quench on the learned potential PET-MAD-S 1.6 (with VASP's single points, to correct its pressure), 6 runs (96 to 98 atoms): 9,289 to 18,858 s each on 4 vCPUs (AMD EPYC, Intel Xeon).", "r²SCAN+rVV10 relaxation in VASP, 6 runs (96 to 98 atoms): 705 to 4,515 s each on 16 vCPUs (AMD EPYC).", "r²SCAN response to a field in VASP, 4 runs (96 to 98 atoms): 1,177 to 3,070 s each on 16 vCPUs (AMD EPYC, Intel Xeon).", "r²SCAN+rVV10 force constants in VASP, 4 runs (96 to 98 atoms): 784 to 995 s each on 16 vCPUs (AMD EPYC, Intel Xeon).", "r²SCAN+rVV10 elastic constants in VASP, 6 runs (96 to 98 atoms): 1,180 to 2,281 s each on 16 vCPUs (AMD EPYC, Intel Xeon).", "HSE06 levels in VASP, 4 runs (96 to 98 atoms): 273 to 617 s each on 16 vCPUs (AMD EPYC, Intel Xeon).", "r²SCAN optical spectrum in VASP, 4 runs (96 to 98 atoms): 810 to 1,081 s each on 16 vCPUs (AMD EPYC)."]}